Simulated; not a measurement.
{"step": "CCHCHCCHC* → CCHCHC* + CHC*", "face": "RuAl(110)", "about": "Part of a network of reactions for the thermal atomic layer deposition of RuAl on itself. The slab was cut from the crystal at rev-vdW-DF2's lattice (a = 2.993 Å), and is 6.3 Å thick, with its lowest 50% of atoms held and Al and Ru outermost. In rev-vdW-DF2 its surface energy is 42% above that of the lowest face that was tried, (100), at chemical potentials midway between those of the film's equilibria with its two neighbouring solids. In rev-vdW-DF2's tests of this slab with Cl, CO and an adatom, a finer k-mesh than the energies' moved an energy of adsorption by up to 0.007 eV (0.4%), a wider cell (where the site was the same) by 0.01 eV (0.6%), and more held layers by 0.05 eV (2.7%), where the percentages are of those energies' mean size. The clean slab has no moment in rev-vdW-DF2, but r²SCAN+rVV10 has a magnetic state that is 1 meV an atom lower, which isn't used.", "method": "Plane-wave PAW DFT in our DFT code. rev-vdW-DF2 made the structures and vibrations, from starts that learned potentials proposed, and r²SCAN+rVV10, optB88-vdW and RPBE are single points on those structures. optB88-vdW is close kin to rev-vdW-DF2, so their agreement shows little, and RPBE has no dispersion, so it binds large fragments too weakly. A star marks what is adsorbed. Each fragment is alone in its cell on a clean face, where a film that grows is crowded and rough. Energies are electronic, with no zero-point energy unless they say so. The slab is Al32Ru32, with its lowest 32 atoms held, in a cell of 1.01 nm² by 22.5 Å, with a dipole correction. Its k-mesh is 2×2 shifted for structures and 3×3 for energies, which are extrapolated from a Gaussian smearing of 0.2 eV. Each energy had a search for lower electronic states. rev-vdW-DF2's also tested for a magnet, and the other methods have spin only where it found one. Wavenumbers are with the slab held still, so by the reduced mass the stretch of a bond to one of its atoms is too low, by up to about half where that atom is much the lighter. Reactants and products are each at their lowest found, and apart, from runs that aren't among those timed here. Atoms count as bonded within 1.22 times the sum of their covalent radii plus 0.1 Å, and hollows of different stacking aren't told apart.", "search": "The learned potential PET-MAD began 18 scans and 40 guesses with the bonds half made, and refined the lowest, which it also tried at 24 other places. Another learned potential climbed from 32 copies of the lowest tops. DFT tried 3 of the lowest paths, and a lower one may exist. Moves between sites and conformers are taken to be faster than the step. One calculator jumped between all these structures, which is the likely cause of any warning on its trajectory's energy.", "known_errors": ["Against 15 barriers of small molecules on Ru, Rh, Ir and NiAl, derived from measurements (three are those of functionals that match molecular beams, one of them RPBE), the mean absolute error was 0.41 eV (46% of the mean size) in rev-vdW-DF2, 0.50 (55%) in r²SCAN+rVV10, 0.35 (39%) in optB88-vdW and 0.16 (18%) in RPBE. On average rev-vdW-DF2 put the 7 from the gas 0.56 eV (77%) too low, the 5 splittings on the surface 0.29 eV (31%) too low and the 3 recombinations 0.28 eV (22%) too high. In rev-vdW-DF2, 29 differences between them of over 0.2 eV (0.87 on average) were 58% off, and 86% had the right sign. So rev-vdW-DF2 missed our pass mark (0.2 eV and 25%, with differences under 50% off and 85% right in sign). RPBE met it. Trends between faces are barely tested. No measured case had a halogen, a precursor or a large ligand, or was on Mo or a silicide.", "A random 162 steps were searched again on PET-MAD alone, about three times as hard and from another seed. In rev-vdW-DF2 its top was over 0.1 eV lower (about 14% of a typical barrier) in 24, and that much higher in 11. Only 10 of the lower ones were converged saddles that lead to the products, and those were at most 0.5 eV lower.", "As a test of the program alone, VASP made r²SCAN+rVV10 single points on the same structures for 1099 steps of smaller fragments without spin. Its barriers differed from our DFT code's by a mean 0.004 eV (0.6% of their mean size), and by at most 0.03."], "outcome": "The top is a saddle that was converged on DFT's forces, with a negative curvature along its mode. DFT relaxations from its two sides gave the structures before and after it. Those could stop at 0.05 eV/Å, so either may be a shelf and no true minimum.", "top_above_the_reactants_eV": {"rev-vdW-DF2": 1.15, "r²SCAN+rVV10": 1.24, "optB88-vdW": 1.12, "RPBE": 1.07, "range": "0.17 eV, 15% of their mean size (0.12 eV without RPBE)"}, "reaction_energy_eV": {"rev-vdW-DF2": -0.06, "r²SCAN+rVV10": -0.1, "optB88-vdW": -0.1, "RPBE": -0.12, "range": "0.06 eV, of values near zero (0.04 eV without RPBE)", "signs": "agree"}, "rates": {"about": "By transition-state theory, at kT/h over the highest in free energy of the top and the two sides, with no tunnelling, diffusion or count of equivalent paths. Where two fragments meet, a constant is per site, and is to be multiplied by both coverages. The adsorbate's atoms vibrate harmonically on a rigid slab, with imaginary modes and those under 50 cm⁻¹ raised to that, which understates the entropy of what is loosely bound.", "°C": [200, 300, 400], "forward": {"rev-vdW-DF2_zero_point_change_to_the_top_eV": -0.09, "rev-vdW-DF2_prefactor_over_the_top_at_300_°C_per_s": "1.7e+13", "log10_rate_constant_per_s": {"rev-vdW-DF2": [1.8, 3.9, 5.4], "r²SCAN+rVV10": [0.9, 3.1, 4.7], "optB88-vdW": [2.2, 4.2, 5.6], "RPBE": [2.7, 4.6, 5.9], "range": [1.8, 1.5, 1.2], "range_without_RPBE": [1.3, 1.1, 0.9]}}, "backward": {"rev-vdW-DF2_zero_point_change_to_the_top_eV": -0.02, "rev-vdW-DF2_prefactor_over_the_top_at_300_°C_per_s": "1.3e+13", "log10_rate_constant_per_s": {"rev-vdW-DF2": [0.4, 2.6, 4.2], "r²SCAN+rVV10": [-1.0, 1.5, 3.3], "optB88-vdW": [0.3, 2.6, 4.2], "RPBE": [0.6, 2.8, 4.4], "range": [1.6, 1.3, 1.1], "range_without_RPBE": [1.4, 1.1, 0.9]}}}, "in_rev-vdW-DF2": {"apart": {"CCHCHCCHC*": "C to 1 Al and 2 Ru (×2); C to 1 Ru (×3); C to 1 Al and 1 Ru", "CHC*": "C to 1 Al and 2 Ru (×2)", "CCHCHC*": "C to 1 Al and 2 Ru (×2)"}, "along_the_path": {"before": {"eV_against_the_top_on_the_structures_mesh": -0.85, "parting_C2–C4_Å": 1.44, "bonded": "C to 2 Al and 2 Ru; C to 1 Ru (×2); C to 1 Al and 2 Ru"}, "top": {"eV_against_the_top_on_the_structures_mesh": 0.0, "parting_C2–C4_Å": 1.95, "bonded": "C to 2 Al and 1 Ru; C to 1 Al and 1 Ru; C to 1 Al and 2 Ru (×2)"}, "after": {"eV_against_the_top_on_the_structures_mesh": -0.49, "parting_C2–C4_Å": 2.68, "bonded": "C to 2 Al and 1 Ru; C to 1 Al and 1 Ru; C to 1 Al and 2 Ru (×2)"}}, "at_the_top": {"bonds_to_the_slab_Å": {"C1–Ru(s)": [1.86], "C1–Al(s)": [2.18, 2.3], "C2–Ru(s)": [2.15], "C2–Al(s)": [2.4], "C4–Ru(s)": [2.07, 2.13], "C4–Al(s)": [2.2], "C9–Ru(s)": [2.0, 2.02], "C9–Al(s)": [2.18]}, "own_bonds_Å": {"C1–C2": 1.38, "C2–H3": 1.1, "C4–C5": 1.41, "C5–H6": 1.09, "C5–C7": 1.41, "C7–H8": 1.1, "C7–C9": 1.41}, "bader_charge_e": -2.38, "bader_charges_e": {"C1": -0.78, "C2": -0.31, "H3": 0.09, "C4": -0.67, "C5": 0.0, "H6": 0.04, "C7": -0.02, "H8": 0.04, "C9": -0.76}, "work_function_eV": {"clean": 4.91, "with_it": 4.53}, "d_band_centre_of_the_bonded_atoms_when_clean_eV": -0.83, "largest_move_of_a_slab_atom_Å": 0.24, "wavenumbers_cm-1": "427i 90 195 252 314 355 368 399 413 440 480 502 544 709 734 763 844 999 1062 1144 1165 1255 1306 1383 3029 3033 3049", "structure_Å": "C1 0.00 0.00 1.34; C2 1.07 -0.77 1.75; H3 1.14 -1.23 2.74; C4 2.74 0.19 1.45; C5 2.98 0.91 2.63; H6 2.49 0.67 3.58; C7 3.86 2.01 2.55; H8 4.09 2.61 3.44; C9 4.43 2.29 1.29; Al(s) 1.44 1.13 -0.05; Al(s) -0.27 -1.67 -0.03; Ru(s) -1.09 0.86 0.09; Ru(s) 2.38 -1.41 0.17; Ru(s) 4.06 0.85 -0.08; Al(s) 3.09 3.42 0.00; Ru(s) 5.68 3.30 0.11"}}, "run_times": ["a search for a fragment's poses with the learned potential PET-MAD (73 atoms): 472 s on 16 vCPUs (AMD EPYC).", "a search for a step's saddles with the learned potential PET-MAD (73 atoms): 372 s on 16 vCPUs (AMD EPYC).", "rev-vdW-DF2 search for a saddle and its ends in our DFT code, with the learned potential PET-MAD choosing the steps, 2 runs (73 atoms): 265 to 862 s each on 16 vCPUs (AMD EPYC, Intel Xeon).", "rev-vdW-DF2 relaxation of a slab in our DFT code (64 atoms): 22 s on 16 vCPUs (AMD EPYC).", "rev-vdW-DF2 single point on a slab in our DFT code, with a search for lower electronic states, 3 runs (64 to 73 atoms): 40 to 566 s each on 16 vCPUs (Intel Xeon).", "r²SCAN+rVV10 single point on a slab in our DFT code, with a search for lower electronic states, 2 runs (64 to 73 atoms): 60 to 167 s each on 16 vCPUs (AMD EPYC).", "optB88-vdW single point on a slab in our DFT code, with a search for lower electronic states, 2 runs (64 to 73 atoms): 45 to 61 s each on 16 vCPUs (AMD EPYC, Intel Xeon).", "RPBE single point on a slab in our DFT code, with a search for lower electronic states, 2 runs (64 to 73 atoms): 22 to 28 s each on 16 vCPUs (AMD EPYC, Intel Xeon).", "searches for saddles and their ends with a learned potential, and not DFT (73 atoms): 23 s on one shared H100.", "rev-vdW-DF2 force constants of an adsorbate by finite differences in our DFT code, 2 runs (73 atoms): 295 to 413 s each on 16 vCPUs (AMD EPYC)."]}